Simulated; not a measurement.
{"formula": "CsSmS2", "space_group": "R-3m", "property": "Seebeck coefficient against doping and temperature", "of": {"carriers": "holes"}, "method": {"name": "Boltzmann equation at a constant relaxation time, on r²SCAN's bands with spin–orbit coupling and without rVV10", "program": "VASP 6.6.1 and BoltzTraP2 26.3.1", "known_error": "In our only tests with gaps over 1 eV in r²SCAN, on three oxides and TiCoSb, whose gaps reach 2.2 eV, it fell short of all 14 measured coefficients, typically by a third. Our checks add no k-points between the lines that a note describes, so a value can occasionally be off by several times what they show, above all where many bands cross near an edge, as in a supercell."}, "notes": ["The bands are VASP's, with its own PAW files, since our DFT code can't give spin–orbit coupling with the PAW files that we made to hold 4f in the core. So their gap without the coupling can differ from the ground state's.", "Each mass is that of one parabolic band with as many holes and the same conductivity or Seebeck coefficient.", "The values without an axis are for grains of all orientations side by side.", "While one sign of carrier conducts, the coefficient depends on how the relaxation time changes with energy, and not on its length. The second set of values has scattering in proportion to the density of states, which in doped crystals missed measurements by more, nearly always falling short, and sometimes had the wrong sign.", "Doping only moves the Fermi level in the static crystal's bands, which is crude at 10²¹ per cm³. Phonon drag and polarons are left out, and whether the crystal can be so doped or so heated isn't calculated.", "The remaining notes are on the crystal's structure and ground state.", "Sm is calculated as trivalent, with its 4f electrons held in the core, so their moment and levels are left out. Its PAW file is pslibrary's, regenerated with an added f projector that was set by agreement with VASP.", "Sm's empty 4f level may really lie below the conduction band, and narrow the gap.", "The gap in r²SCAN+rVV10 is usually too narrow, unless a real 4f level lies inside it."], "structure": {"cell": {"a": 4.146, "c": 24.129}, "sites": [["Cs", "3a", 0, 0, 0], ["Sm", "3b", 0, 0, 0.5], ["S", "6c", 0, 0, 0.2288]], "relaxed_in": "r²SCAN+rVV10", "starting_structure": "a calculated one from the Materials Project"}, "values": {"net_doping_per_cm3": [1e+18, 1e+19, 1e+20, 1e+21], "seebeck_coefficient_microvolt_per_K": {"300 K": [527, 334, 172, 85], "600 K": [683, 486, 299, 154], "900 K": [771, 573, 379, 205]}, "seebeck_coefficient_with_scattering_by_density_of_states_microvolt_per_K": {"300 K": [430, 237, 79, -2], "600 K": [559, 362, 176, 49], "900 K": [645, 447, 254, 101]}, "seebeck_coefficient_by_axis_microvolt_per_K": {"a": {"300 K": [526, 333, 171, 76], "600 K": [677, 479, 291, 146], "900 K": [765, 567, 372, 201]}, "c": {"300 K": [534, 341, 183, 145], "600 K": [738, 541, 354, 197], "900 K": [810, 612, 416, 227]}}, "conductivity_over_relaxation_time_1e18_per_ohm_m_s": {"300 K": [0.026, 0.26, 2.3, 16], "600 K": [0.018, 0.18, 1.8, 14], "900 K": [0.015, 0.15, 1.4, 13]}, "conductivity_over_relaxation_time_by_axis_1e18_per_ohm_m_s": {"a": {"300 K": [0.036, 0.36, 3.1, 20], "600 K": [0.025, 0.24, 2.3, 18], "900 K": [0.019, 0.19, 1.8, 16]}, "c": {"300 K": [0.0068, 0.067, 0.59, 5.9], "600 K": [0.0061, 0.061, 0.61, 6.4], "900 K": [0.0062, 0.062, 0.62, 6.2]}}, "fermi_level_below_the_valence_band_top_eV": {"300 K": [-0.09, -0.03, 0.05, 0.17], "600 K": [-0.26, -0.14, -0.02, 0.14], "900 K": [-0.47, -0.29, -0.11, 0.1]}, "conductivity_mass_in_electron_masses": {"300 K": [1.1, 1.1, 1.2, 1.8], "600 K": [1.5, 1.5, 1.6, 2.0], "900 K": [1.9, 1.9, 2.0, 2.2]}, "seebeck_mass_in_electron_masses": {"300 K": [1.3, 1.3, 1.6, 3.0], "600 K": [2.2, 2.2, 2.3, 3.2], "900 K": [2.9, 2.9, 2.9, 3.3]}, "highest_power_factor_over_relaxation_time_1e10_W_per_m_K2_s": {"300 K": 11, "600 K": 33, "900 K": 54}, "doping_at_that_power_factor_per_cm3": {"300 K": 1e+21, "600 K": 1e+21, "900 K": 1e+21}, "seebeck_coefficient_at_that_power_factor_microvolt_per_K": {"300 K": 85, "600 K": 154, "900 K": 205}, "with_a_coefficient_of_at_least_100_microvolt_per_K": {"highest_power_factor_over_relaxation_time_1e10_W_per_m_K2_s": {"300 K": 9.1}, "doping_at_that_power_factor_per_cm3": {"300 K": 5e+20}, "seebeck_coefficient_at_that_power_factor_microvolt_per_K": {"300 K": 100}}, "gap_of_these_bands_eV": 2.39}, "ground_state": {"method": "r²SCAN+rVV10", "program": "our DFT code", "energy_above_hull_meV_per_atom": 0, "magnetic_order_without_4f_moments": "none"}, "notes_on_the_results": {"notes": ["The bands have a gap of 2.39 eV, against a gap of 2.45 eV without spin–orbit coupling. The 4f electrons of Sm are held in the core. That leaves out their moments, which would scatter the carriers, and their levels, which may lie in the gap and trap them.", "Within 0.3 eV of their top, the valence bands have maxima at Γ (one valley), at Γ (one valley, 0.07 eV lower) and at Γ (one valley, 0.22 eV lower).", "The sums count the calculated bands' states within 1.2 eV of the band edges, with BoltzTraP2's limit on the Fermi function's argument (fd._FD_XMAX) set to 60. For the second set, our script finds the mean squared velocity at each energy in bins of 0.005 meV, on up to eight randomly shifted k-meshes.", "BoltzTraP2 interpolated the bands from 1,171 k-points that symmetry leaves distinct, and misses further points near the edges by about 1 meV. The crystal's lattice planes lie up to 8.0 Å apart, so each k-point near a band edge was put on a line of 16 across the zone, at right angles to those planes. As a check, the sums were repeated with lines of half as many, and with a Fourier series that is smoother from one line to the next, each time with other random shifts. That changes the given tables of Seebeck coefficients and conductivities by 2% or less, with a coefficient's size taken as at least 86 μV/K and at most 500.", "The highest power factor is sought among the dopings of 10¹⁷ to 10²¹ per cm³ that give the coefficient the carriers' own sign, and leave the Fermi level within 0.5 eV of the gap. At 300, 600 and 900 K it is still rising at one of those limits. At 300 K its coefficient is under 100 μV/K in size, so the carriers' own conduction of heat would leave a poor thermoelectric."]}, "run_times": {"this_property": ["VASP, r²SCAN single point, 2 runs (4 atoms): 19 s (49 k-points, light settings) and 41 s (196 k-points) on 4 vCPUs (Intel Xeon).", "VASP, r²SCAN single point with band energies (4 atoms, 100 k-points, bands at 59 k-points): 97 s on 4 vCPUs (Intel Xeon).", "VASP, r²SCAN+SOC single point with band energies, 7 runs (4 atoms, 100 k-points): from 3.0 min (bands at 48 k-points) to 8.7 min (bands at 241 k-points) on 16 vCPUs, summing to 49 min.", "BoltzTraP2, band interpolation and Boltzmann transport, 3 runs (4 atoms, 4 bands): from 11 s (591 irreducible k-points) to 22 s (1,171 irreducible k-points) on 4 vCPUs (AMD EPYC), summing to 49 s.", "BoltzTraP2, band interpolation and search for valleys (4 atoms, 4 bands, 210 irreducible k-points): 3 s on 4 vCPUs (AMD EPYC).", "Together these used 13 vCPU-hours."]}}